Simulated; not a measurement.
{"formula": "Cs2NaTiF6", "space_group": "C2/m", "property": "refractive index and optical absorption", "method": {"name": "r²SCAN+U by independent particles, moved to HSE06's gap, without excitons, local fields, phonons or spin–orbit coupling", "program": "dft", "known_error": "We have no test on magnets, and in our tests on 54 other crystals with direct gaps over 1.2 eV, it missed the refractive index measured below the gap by 3% on average."}, "notes": ["In a magnet one shift for all transitions is crude, and those within an ion's own shell, which colour many such crystals, are missing.", "The onsets share the error of HSE06's gap. In our tests on 44 magnetic insulators of 3d metals, HSE06 missed the measured gap, mostly an edge of absorption, by 0.7 eV on average, and was usually too wide.", "Coordinates of k are in the reciprocal axes of the conventional cell.", "The remaining notes are on the crystal's structure and ground state.", "In our tests on five chlorides and bromides, the gap in r²SCAN with a U was up to 1.5 eV too narrow. We have tested no fluoride, whose gap may be several eV too narrow.", "r²SCAN+U can choose the wrong magnetic order, or give one to a crystal that really has none.", "A U can give moments to a compound with one d electron that really has none, as it does the metal SrVO₃, and VO₂, whose ions really pair.", "With a U, an order of the d orbitals can distort a crystal far more than it really does."], "caution": "The crystal's structure or ground state is in some doubt; see the notes after the results.", "values": {"refractive_index_at_long_wavelengths": 1.51, "electronic_permittivity": 2.28, "refractive_index_at_589_nm": 1.52, "birefringence_at_long_wavelengths": 0.002, "birefringence_at_589_nm": 0.002, "abbe_number": 76, "onset_of_direct_absorption_at_1_per_μm_eV": 7.95, "onset_above_band_gap_eV": 4.69, "onset_of_direct_absorption_at_10_per_μm_eV": 8.09, "direct_absorption_at_589_nm_per_μm": 0, "efficiency_of_an_ideal_solar_cell_0.5_μm_thick_by_direct_absorption_percent": 0.2}, "structure": {"cell": {"a": 10.914, "b": 6.316, "c": 10.804, "beta": 109.77}, "sites": [["Cs", "4i", 0.1311, 0, 0.3817], ["Cs", "4i", 0.2797, 0, 0.8464], ["Na", "4i", 0.406, 0, 0.2096], ["Ti", "2a", 0, 0, 0], ["Ti", "2d", 0, 0.5, 0.5], ["F", "4i", 0.1903, 0, 0.1109], ["F", "4i", 0.3935, 0, 0.6194], ["F", "8j", 0.037, 0.2274, 0.8918], ["F", "8j", 0.1073, 0.28, 0.6159]], "relaxed_in": "r²SCAN+U (U = 1.4 eV on Ti)", "starting_structure": "a calculated one from the Materials Project"}, "ground_state": {"method": "r²SCAN+U", "program": "dft", "energy_above_hull_meV_per_atom": 0, "magnetic_order": "ferromagnetic", "kind_of_order_is_decided_in_this_method": false}, "notes_on_the_results": {"notes": ["Every transition is moved up by 1.28 eV, which makes the least direct gap 3.26 eV, as in HSE06. That is also its band gap.", "The transition across r²SCAN+U's least direct gap, at the zone-boundary point k = (1, 0, 0), is forbidden or nearly so: its Kane energy 2|p|²/m is under 0.01 eV. No transition at that point up to 3.0 eV higher has a mean Kane energy of 1 eV.", "Direct absorption that is under 1 per μm, but can still matter in a thick piece, begins at the least direct gap of 3.26 eV.", "The polarisations' onsets lie close together: their spread, from where one reaches 1 per μm to where all do, is 0.02 eV.", "Up to 10 eV, the mean ε₂, smoothed, has peaks of 0.98 at 8.5 eV and 1.0 at 9.1 eV.", "The remaining notes are on the crystal's structure and ground state.", "The crystal's relaxation began in space group R-3m with 20 atoms in the primitive cell, and didn't keep that symmetry.", "The magnetic order is undecided, since the lowest states are too close to rank with confidence."]}, "run_times": {"this_property": ["HSE06 single point with band energies (20 atoms, 24 k-points, bands at 2 k-points, spin-polarised): 67 s on 16 vCPUs (AMD EPYC).", "r²SCAN+U single point with independent-particle optics, 2 runs (20 atoms, 108 k-points, spin-polarised): 60 s (1 k-point for the optics, 41 empty bands) and 13 min (80 empty bands) on 16 vCPUs (AMD EPYC).", "Together these used 4.2 vCPU-hours."]}}